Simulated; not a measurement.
{"formula": "Ca6ZnGa5", "space_group": "Cmmm", "property": "optical response and colour of a metal", "method": {"name": "r²SCAN", "program": "dft", "known_error": "In our tests on 21 metals, its reflectance near 633 nm missed the measured one by 4 percentage points in the median, but by 19 to 28 in copper, TiN and AuAl₂, and in an earlier test by 38 in VN."}, "notes": ["The spectrum is that of independent particles, without local fields or spin–orbit coupling. The free electrons' damping isn't calculated, but taken as 0.1 eV. The transitions between bands are smeared by 0.1 eV, and their lifetimes, which would smooth peaks and dips, are left out.", "A reflectance is a flat surface's at normal incidence, and the colour is that of its mirror reflection in daylight. They and ε are means over polarisations. The film is free-standing and has that mean ε, and the sunlight is AM1.5G. The sphere is far smaller than the wavelength, and a value for a range is a mean over photon energy. The dip is the lowest clear local minimum from 390 to 750 nm, and its place is only rough.", "The lowest plasmon is taken as the first energy at which ε₁ rises through zero with an ε₂ under 2, or under 5 if that zero is sharp. The strongest peak of energy loss can lie far higher. Over 8 eV ε₁ often grazes zero, so the plasmon can be many eV wide, and another zero could have counted. Its energy hasn't been tested against measurement."], "values": {"unscreened_plasma_energy_of_free_electrons_eV": 5.6, "least_unscreened_plasma_energy_over_polarisations_eV": 4.94, "polarisation_of_plasmon_and_onset": "along a", "lowest_plasmon_eV": 11.43, "interband_onset_eV": null, "reflectance_percent": {"450 nm": 55, "550 nm": 64, "633 nm": 67, "650 nm": 67}, "permittivity_at_633_nm": {"ε1": -10, "ε2": 12}, "dip_in_reflectance": {"wavelength_nm": 490, "reflectance_percent": 51}, "interband_ε2": {"0.5 eV": 24, "0.75 eV": 11, "1 eV": 10, "1.25 eV": 15, "1.5 eV": 18, "2 eV": 11, "3 eV": 8.4, "5 eV": 4.5}, "plasmonic_quality_−ε1/ε2_at_633_nm": 0.84, "colour_CIELAB": {"L*": 83, "a*": 4, "b*": 8, "C*": 9}, "sunlight_absorbed_by_an_opaque_piece_percent": 31, "daylight_through_a_10_nm_film_percent": 39, "width_of_hyperbolic_range_eV": 0.0, "absorption_of_a_small_sphere_in_water_um2_per_um3": {"400 to 700 nm": 25, "700 to 1350 nm": 6.0}, "mean_interband_ε2_from_800_to_2500_nm": 14}, "structure": {"cell": {"a": 5.139, "b": 15.421, "c": 7.352}, "sites": [["Ca", "4k", 0, 0, 0.2503], ["Ca", "8n", 0, 0.3332, 0.25], ["Zn", "2b", 0.5, 0, 0], ["Ga", "2c", 0.5, 0, 0.5], ["Ga", "4i", 0, 0.1652, 0], ["Ga", "4j", 0, 0.1664, 0.5]], "relaxed_in": "r²SCAN", "starting_structure": "a calculated one from the Alexandria database"}, "ground_state": {"method": "r²SCAN", "program": "dft", "energy_above_hull_meV_per_atom": 58, "magnetic_order": "none"}, "notes_on_the_results": {"notes": ["The free electrons' plasma energy is 5.60 eV (5.9 along a, 5.9 along b and 4.9 along c). The plasmon is given for light polarised along a, where the crystal conducts best. With the transitions between bands, the lowest plasmon lies at 11.43 eV, where that polarisation's ε₁ rises through zero and ε₂, with the free electrons' part, is 0.34.", "Up to 8 eV, the mean ε₂ of the transitions between bands has local peaks of 18 at 1.5 eV, 10 at 2.7 eV and 5.1 at 5.4 eV. For light polarised along a, the ε₂ of the transitions between bands is already over 1 at 0.3 eV, the lowest energy that is looked at, so no onset is given. A clear window, in which it stays under 1 just above the plasmon, is looked for only where the plasmon lies under 5 eV.", "The absorption of a small sphere of it in water has no strong, clear peak between 0.5 and 5 eV, but rises to 89 μm² per μm³ by 5 eV. The sphere's plasmon needs ε₁ near −3.5 and a small ε₂."]}, "run_times": {"this_property": ["r²SCAN single point with independent-particle optics (12 atoms, 192 k-points, 96-point k-mesh for the optics, 183 bands, k·p interpolation between the k-points): 2.4 min on 4 vCPUs (AMD EPYC)."]}}